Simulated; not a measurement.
{"formula": "NpCr2Si2C", "space_group": "P4/mmm", "property": "orbital make-up of the electronic states", "method": {"name": "r²SCAN, with Löwdin's projections of the states", "program": "our DFT code", "known_error": "In our tests on 61 crystals, our DFT code and VASP agreed within 0.05 eV on a centre and 1 point on a share nine times in ten, but another choice of orbitals often changes a share by 10 to 60% of itself, and typically moves a centre by 0.1 eV, or by 0.3 for an early metal's d and 0.7 for a metal's p."}, "notes": ["Our DFT code projects the states on free atoms' orbitals, made orthogonal by Löwdin's method, and our own script averages over energy, so counts and shares are approximate.", "A shell's centre is the mean energy of the middle 80% of its filled states, over all its element's atoms, and its marks are the means around their 10% and 90% points. Its count includes its share of the bonds, so a formally empty shell has one too.", "Energies are from the Fermi level, and states are counted down to −12 eV, or −17 for Np 6d, Cr 3d, Si 3p and C 2p. A shell may have gaps between its marks, so its centre is a mean and needn't be a level. Weight in a distant band can pull a mark far out, and the centre too.", "In reality the 5f states of Np are much changed by spin–orbit coupling and by correlation, which are left out, so their figures are only a rough guide.", "Densities of states are of both spins, and are converged to about 5%, except beside narrow peaks and in dips. Those at the Fermi level are averaged over about 0.1 eV, so beside a steep edge they take in its tail.", "The rest of the states lies in shells that aren't named, such as most elements' outer s, or in no orbital, as between the atoms. Most metals' empty p shells aren't projected on, so their neighbours' counts and shares take in part of that weight.", "The d shell of Np is wide enough to take in part of the neighbours' states, so its weight in the filled states and at the Fermi level can be too high.", "The remaining notes are on the crystal's structure and ground state.", "A partly filled 5f shell has several states in r²SCAN, and a calculation can end in one that is up to 0.1 eV per atom above the lowest, with another gap and another ranking of the magnetic orders. In our tests, r²SCAN's volumes for metals with moments on uranium, plutonium or americium ran from 6% too small to 15% too large.", "The ground state's moments on neptunium are the spins alone, without the orbital moments that spin–orbit coupling brings. The real moments on neptunium, and their order, may be quite different, and in many such metals they vanish.", "DFT can miss strong correlation in the 5f bands of neptunium, so the real states at the Fermi level may be quite different.", "r²SCAN can give a metal moments that are too large, or that the real one lacks, and can choose the wrong order."], "values": {"filled_shells": {"Np 6d": {"electrons_per_atom": 2.6, "centre_eV": null, "lower_mark_eV": null, "upper_mark_eV": -0.8}, "Np 5f": {"electrons_per_atom": 4.1, "centre_eV": -0.84, "lower_mark_eV": -2.2, "upper_mark_eV": -0.4}, "Cr 3d": {"electrons_per_atom": 5.1, "centre_eV": -2.57, "lower_mark_eV": -6.0, "upper_mark_eV": -0.6}, "Si 3p": {"electrons_per_atom": 2.7, "centre_eV": -3.5, "lower_mark_eV": -7.0, "upper_mark_eV": -1.6}, "C 2p": {"electrons_per_atom": 3.1, "centre_eV": -4.23, "lower_mark_eV": -6.0, "upper_mark_eV": -2.3}}, "states_at_the_fermi_level_per_eV_per_atom": 0.35, "mean_states_per_eV_per_atom_in_ranges_from_the_fermi_level": {"−1.5 to 0 eV": 0.87, "−0.3 to 0 eV": 0.41, "0 to 0.3 eV": 0.44, "0 to 1.5 eV": 0.89}, "shares_at_the_fermi_level_percent": {"Cr 3d": 42, "Np 5f": 32, "Np 6d": 11, "Si 3p": 9, "C 2p": 2, "the rest": 5}, "states_at_the_fermi_level_per_eV_per_atom_of_its_element": {"Np 6d": 0.23, "Np 5f": 0.67, "Cr 3d": 0.44, "Si 3p": 0.091, "C 2p": 0.048}}, "structure": {"cell": {"a": 3.946, "c": 5.437}, "sites": [["Np", "1a", 0, 0, 0], ["Cr", "2e", 0, 0.5, 0.5], ["Si", "2h", 0.5, 0.5, 0.2198], ["C", "1b", 0, 0, 0.5]], "relaxed_in": "r²SCAN", "starting_structure": "a calculated one, made by putting other elements into a structure from the Materials Project or the Crystallography Open Database and relaxing it with the learned potential PET-OMat"}, "ground_state": {"method": "r²SCAN", "program": "our DFT code", "energy_above_hull_meV_per_atom": 0, "magnetic_order": "ferromagnetic"}, "notes_on_the_results": {"notes": ["Part of Np 6d lies far down, among the s bands, which pull its lower mark down to −9.5 eV, and can pull its centre too, which comes out at −3.81 eV, so neither is given as a value.", "Within 1.5 eV of the Fermi level the density of states, per eV and atom and averaged over about 0.1 eV, is highest (1.70) at +1.20 eV. Within 1.5 eV of the Fermi level it is lowest (0.35) at −0.05 eV."]}, "run_times": {"this_property": ["Our DFT code, r²SCAN single point with density of states (6 atoms, 567 k-points, 3,468-point k-mesh for the density of states, spin-polarised): 32 s on 16 vCPUs (Intel Xeon)."]}}